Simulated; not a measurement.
{"kind": "a ferroelectric domain wall in a random alloy", "material": "Al₀.₅₀₀Ga₀.₅₀₀N", "phase": "wurtzite (P6₃mc), whose non-polar parent has flat hexagonal layers. That phase is assumed, and needn't be the stable one, nor switch in practice", "condition": "on its own relaxed lattice", "wall": "180° wall on (21-30), an IDB* with a kink every 2½ cells, whose step moves those kinks", "method": "Plane-wave PAW DFT at 0 K, with no applied field and no zero-point energy, in the DFT code, whose builds are named with the runs below. The main method is r²SCAN+rVV10, on whose forces the structures were relaxed. The periodic cell has 216 sites and two walls, and is 28 Å long. It holds one random arrangement (number 2), with the guests spread evenly over the planes, and its lattice is the single domain's, relaxed in the host's shape. The wall's energy is the mean of four walls, from two cells in which the domains have changed places, so that the alloy's local preference for either domain cancels. One wall was then put at four places, 1.0 Å apart, which climbing elastic bands join. The learned potential PET-MAD proposed starts and steps. It relaxed 6 shaken copies of each single domain, 11 of each place of the wall and several starting paths for each band, and DFT tried the lowest. A copy of a single domain in which a row had reversed wasn't counted, though in a rich alloy one can be lower. The values in r²SCAN, PBEsol, LDA and HSE06 are single points on the main method's structures, stretched as each one's lattice of the pure host is, which tend to agree better than separate relaxations would. In a rich alloy the pure host's stretch leaves the other methods under stress. The DFT code's energies are on a shifted 2×2×1 k-mesh, at a cutoff of 540 eV (510 in HSE06). Its search for lower electronic states was on for each of those points, which were closed shells, without spin. Each step reverses only two columns, so its barrier goes by the few cations in those, and no mean is given.", "numerical_checks": "One arrangement in a small cell is only a sample. Along one series of AlScN the wall's energy strayed from a smooth trend by up to about 20%. Barriers hold only for the cell that is named, since in AlN eight lone defects' effects on one changed by 100% of their mean size, on average, in a cell of twice the area.", "series": ["The 180° wall on (21-30), an IDB* with a kink every 2½ cells, whose step moves those kinks, in AlN alloyed with Ga, in arrangement 2, changing the share of its Al that is replaced", "The 180° wall on (21-30), an IDB* with a kink every 2½ cells, whose step moves those kinks, in AlN with about 50% of its Al replaced, in arrangement 2, changing the guests"], "lab_check": "No measured barrier or binding energy was found, nor any directly measured wall energy, so those are unchecked. The main method met five of six marks on walls' structure and gap, which were set beforehand. At GaN's (10-10) wall one domain's Ga layers lie 7.5 pm along c from the other's N layers, against a measured 8 ± 1 (7% less), and the wall expands by 4.7 pm, against 0 ± 4, which is the miss (1.7% of the planes' spacing; Labat et al., doi:10.1021/acsnano.5b03857). That plane is lower than (11-20), as is seen. The gap there is unchanged within 0.4%, where luminescence suggests a fall of 0.55% (arXiv:1607.04036). That met its mark only barely, so small changes of a gap shouldn't be trusted. In GaN with 31% Sc, the steps between facing columns are 2% larger for the metals, and 15% smaller for N, than those imaged in a film that its authors modelled at that share (arXiv:2312.08645).", "wall_energy_mJ_per_m2": {"r²SCAN+rVV10": 347, "r²SCAN": 330, "PBEsol": 332, "LDA": 353, "HSE06": 327}, "agreement": "The methods agree on the sign of the wall's energy, and span 7% of the largest value.", "frame": "The wall lies in the xy plane, with the domain A above it and B below, and a step moves it upwards, so that B grows. From the non-polar parent, A's cations are shifted against its anions towards +x, and B's towards −x, and at a 90° wall both towards +z as well. A row is a line of atoms along x.", "steps": [{"band": 1, "cations_in_the_rows_that_reverse": {"Ga": 2, "Al": 2}, "barrier_upwards_and_downwards_eV": {"r²SCAN+rVV10": [1.023, 1.021], "r²SCAN": [1.024, 1.022], "PBEsol": [0.952, 0.952], "LDA": [0.992, 0.991], "HSE06": [1.021, 1.021]}}, {"band": 2, "cations_in_the_rows_that_reverse": {"Ga": 2, "Al": 2}, "barrier_upwards_and_downwards_eV": {"r²SCAN+rVV10": [1.277, 1.251], "r²SCAN": [1.282, 1.256], "PBEsol": [1.177, 1.154], "LDA": [1.215, 1.192], "HSE06": [1.272, 1.248]}}, {"band": 3, "cations_in_the_rows_that_reverse": {"Al": 2, "Ga": 2}, "barrier_upwards_and_downwards_eV": {"r²SCAN+rVV10": [1.088, 1.063], "r²SCAN": [1.087, 1.064], "PBEsol": [1.014, 0.986], "LDA": [1.049, 1.03], "HSE06": [1.079, 1.059]}}], "in_r²SCAN+rVV10": {"lattice_Å": {"a": 3.138, "c": 5.083}, "shift_between_the_domains_as_a_share_of_the_pure_host's": 1.05, "wall's_area_in_the_cell_Å2": 84.4, "pure_host's_wall_energy_mJ_per_m2": 292, "bonds_and_charges": {"about": "An ion's neighbours are the counter-ions within 1.27 times the mean of its three shortest bonds.", "in_a_single_domain": {"Ga": {"ions_by_number_of_neighbours": {"4": 54}, "shortest_mean_longest_bond_Å": [1.922, 1.943, 1.969], "least_and_most_Bader_charge": [1.65, 1.67]}, "N": {"least_and_most_Bader_charge": [-2.49, -1.68]}, "Al": {"ions_by_number_of_neighbours": {"4": 54}, "shortest_mean_longest_bond_Å": [1.878, 1.892, 1.912], "least_and_most_Bader_charge": [2.5, 2.5]}}, "within_2.9_Å_of_the_walls": {"Ga": {"ions_by_number_of_neighbours": {"4": 24}, "shortest_mean_longest_bond_Å": [1.893, 1.935, 1.991], "least_and_most_Bader_charge": [1.66, 1.69]}, "N": {"least_and_most_Bader_charge": [-2.5, -1.68]}, "Al": {"ions_by_number_of_neighbours": {"4": 24}, "shortest_mean_longest_bond_Å": [1.851, 1.886, 1.924], "least_and_most_Bader_charge": [2.5, 2.5]}}}}, "gap_on_the_k-mesh,_which_misses_Γ,_in_a_single_domain_and_with_the_walls_eV": {"r²SCAN+rVV10": [4.36, 4.3], "HSE06": [5.22, 5.16]}, "structure_in_r²SCAN+rVV10": {"about": "The atoms within 2.9 Å of the plane where the domains were joined, in Å.", "cell": [[10.166, 0.0, 0.0], [0.0, 8.303, 0.0], [0.014, 2.967, 27.826]], "atoms": ["Ga -0.454 2.379 -2.757", "N 2.695 2.402 -2.804", "Ga 4.646 2.378 -2.760", "N 7.760 2.380 -2.761", "Al 2.097 4.151 -2.427", "N 0.211 4.176 -2.445", "Al 7.182 4.147 -2.405", "N 5.292 4.162 -2.385", "Al -0.476 7.711 -1.710", "N 2.738 7.705 -1.746", "Ga 4.665 7.700 -1.730", "N 7.797 7.705 -1.719", "Ga 2.121 1.184 -1.428", "N 0.138 1.143 -1.410", "Al 7.209 1.170 -1.423", "N 5.300 1.168 -1.427", "Ga -0.429 4.790 -0.736", "N 2.724 4.726 -0.758", "Al 4.648 4.769 -0.737", "N 7.752 4.748 -0.727", "Ga 2.115 6.502 -0.387", "N 0.131 6.572 -0.359", "Al 7.197 6.494 -0.392", "N 5.285 6.472 -0.393", "Ga 0.250 1.788 0.419", "N 2.237 1.793 0.415", "Ga 5.339 1.797 0.399", "N 7.329 1.804 0.355", "Al 2.807 3.535 0.711", "N -0.365 3.556 0.759", "Al 7.898 3.537 0.712", "N 4.712 3.567 0.699", "Al 0.263 7.125 1.436", "N 2.176 7.166 1.436", "Ga 5.345 7.127 1.428", "N 7.332 7.076 1.398", "Al 2.807 0.592 1.739", "N -0.318 0.560 1.791", "Ga 7.910 0.576 1.724", "N 4.702 0.603 1.773", "Al 0.273 4.158 2.406", "N 2.161 4.147 2.364", "Ga 5.383 4.146 2.401", "N 7.321 4.177 2.381", "Ga 2.804 5.931 2.771", "N -0.347 5.911 2.732", "Al 7.922 5.928 2.751", "N 4.737 5.917 2.778"]}, "run_times": ["r²SCAN+rVV10 relaxation of the unit cell, with starts or steps proposed by the learned potential PET-MAD, and its Berry phases (4 atoms): 26 s on 8 vCPUs (AMD EPYC).", "r²SCAN+rVV10 relaxations and elastic bands of a clean wall in the DFT code, with starts or steps proposed by the learned potential PET-MAD (108 atoms): 710 s on 8 vCPUs (AMD EPYC).", "r²SCAN+rVV10 single points, with a search for lower electronic states (108 atoms): 142 s on 8 vCPUs (AMD EPYC).", "r²SCAN+rVV10 relaxations of the alloy's two single domains, in the DFT code, with starts or steps proposed by the learned potential PET-MAD (216 atoms): 404 s on 16 vCPUs (AMD EPYC).", "r²SCAN+rVV10 relaxations of the alloy with the wall at one place, in the DFT code, with starts or steps proposed by the learned potential PET-MAD, 5 runs (216 atoms): 267 to 444 s each on 16 vCPUs (AMD EPYC, Intel Xeon).", "r²SCAN+rVV10 elastic bands of one step of the wall, in the DFT code, with starts or steps proposed by the learned potential PET-MAD, 3 runs (216 atoms): 1,353 to 1,901 s each on 16 vCPUs (AMD EPYC, Intel Xeon).", "r²SCAN+rVV10 single points, with a search for lower electronic states (216 atoms): 631 s on 16 vCPUs (AMD EPYC).", "r²SCAN relaxation of the unit cell, with starts or steps proposed by the learned potential PET-MAD, and its Berry phases (4 atoms): 22 s on 8 vCPUs (AMD EPYC).", "r²SCAN single points, with a search for lower electronic states (216 atoms): 539 s on 16 vCPUs (AMD EPYC).", "PBEsol relaxation of the unit cell, with starts or steps proposed by the learned potential PET-MAD, and its Berry phases (4 atoms): 20 s on 8 vCPUs (AMD EPYC).", "PBEsol single points, with a search for lower electronic states (216 atoms): 407 s on 16 vCPUs (Intel Xeon).", "LDA relaxation of the unit cell, with starts or steps proposed by the learned potential PET-MAD, and its Berry phases (4 atoms): 17 s on 8 vCPUs (AMD EPYC).", "LDA single points, with a search for lower electronic states (216 atoms): 384 s on 16 vCPUs (Intel Xeon).", "HSE06 relaxation of the unit cell, with starts or steps proposed by the learned potential PET-MAD (4 atoms): 19 s on 8 vCPUs (AMD EPYC).", "HSE06 single points, with a search for lower electronic states (216 atoms): 146 s on one H200."]}